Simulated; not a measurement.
{"material": "amorphous Ge₀.₆Al₀.₄O₁.₈ on 4H-SiC", "family": "amorphous insulators on GaN and silicon carbide", "design": {"channel": "4H-SiC", "host": "Ge", "guest": "Al", "share": 0.4, "nitrogen": 0}, "what": "one periodic stack of amorphous Ge₀.₆Al₀.₄O₁.₈ and 4H-SiC(0001), with two interfaces", "formula": "Al16C120Ge24H24O84Si120", "method": "Quenched from the melt with the learned potential PET-MAD, and partly relaxed in r²SCAN with the channel's inner planes held. The barriers use this stack's line-up, HSE06 edges for the channel, and dielectric-dependent PBE0 edges for the vibrating glass. The channel is two mirrored halves, whose backs are capped with hydrogen and face each other across a gap.", "check_against_measurements": {"summary": "Barriers for holes were compared with 18 photoemission values from three groups, mostly of simple oxides on GaN. A change of insulator within one group's values was 0.63 eV off, against 1.03 eV for predicting no change, but among the metal oxides alone it was hardly better than predicting no change. Barriers for electrons failed the same check (1.6 eV off, no better than no change), and oxynitrides, the interface's own dipole and the other properties are unchecked.", "properties": {"barrier for holes": {"bar": "missed, with an error in a change of 0.63 eV, where 0.5 was allowed and predicting no change gives 1.03", "least_change_taken_as_resolved": "0.65 eV"}}, "failed": {"barrier for electrons": "an error in a change of 1.63 eV, against a bar of 0.50 and 1.60 for predicting no change"}}, "known_limit": "Against 12 measured cases on GaN and SiC, ten of this method's conduction edges were within about 0.8 eV, as often high as low. MgO's was about 3 eV too low, and that of an oxide of Al and Ti 1.5 eV too high. So a change in the barrier for electrons between insulators was no better than predicting none.", "caveats": ["By our own rule, a cell is partly crystallised if its cations' strongest Bragg peak is over half a perfect crystal's. Glassy ones have 0.15 to 0.4 of it, and some lie between.", "The hybrid's gaps of these glasses can miss those of real films by about 2 eV either way. Silica's is 9.9 eV against a measured 8.9 (Afanas'ev and Stesmans, 2000), and MgO's barriers on GaN are 2.3 eV for holes and 0.1 for electrons, against a measured 1.2 and 2.8 (Supardan and colleagues, 2019)."], "quench_ps": 13.8, "partly_crystallised": false, "strongest_bragg_peak_of_the_cations": 0.23, "barriers_ev": {"electrons": -0.78, "holes": 4.307}, "r2scan_gap_at_one_k_point_ev": 0.832, "largest_force_left_ev_angstrom": 0.04, "structure_from_learned_potential": {"lattice_angstrom": [[9.228, 5.328, 0.0], [-9.228, 5.328, 0.0], [0.0, 0.0, 46.896]], "sites_fractional": [["Si", 0.0033, 0.5036, 0.584], ["Si", 0.1692, 0.8379, 0.5846], ["Si", 0.9994, 0.0026, 0.5826], ["Si", 0.1659, 0.3334, 0.5844], ["Si", 0.3347, 0.6734, 0.5851], ["Si", 0.3322, 0.1705, 0.5845], ["Si", 0.5016, 0.5104, 0.5857], ["Si", 0.6675, 0.8355, 0.5808], ["Si", 0.5022, 0.0012, 0.5844], ["Si", 0.6689, 0.3398, 0.5846], ["Si", 0.8297, 0.6689, 0.5856], ["Si", 0.8315, 0.1651, 0.5852], ["C", 0.1682, 0.671, 0.5709], ["C", 0.3362, 0.0041, 0.5715], ["C", 0.1674, 0.1691, 0.5697], ["C", 0.3316, 0.504, 0.5721], ["C", 0.4995, 0.836, 0.5699], ["C", 0.5003, 0.3389, 0.5723], ["C", 0.6677, 0.6691, 0.5696], ["C", 0.834, 0.003, 0.5694], ["C", 0.6663, 0.17, 0.5718], ["C", 0.8357, 0.5048, 0.5715], ["C", 0.0, 0.8337, 0.5718], ["C", 0.9986, 0.3336, 0.5717], ["Si", 0.167, 0.6674, 0.5308], ["Si", 0.334, 0.0008, 0.5309], ["Si", 0.167, 0.1673, 0.5302], ["Si", 0.3331, 0.5009, 0.5313], ["Si", 0.4993, 0.8335, 0.5302], ["Si", 0.4999, 0.3344, 0.5314], ["Si", 0.6669, 0.6665, 0.5302], ["Si", 0.8337, 0.0009, 0.53], ["Si", 0.6664, 0.167, 0.5311], ["Si", 0.8337, 0.5011, 0.531], ["Si", 0.9997, 0.8327, 0.5311], ["Si", 0.9995, 0.333, 0.5311], ["C", 0.1667, 0.5, 0.5174], ["C", 0.3333, 0.8333, 0.5174], ["C", 0.1667, 1.0, 0.5174], ["C", 0.3333, 0.3333, 0.5174], ["C", 0.5, 0.6667, 0.5174], ["C", 0.5, 0.1667, 0.5174], ["C", 0.6667, 0.5, 0.5174], ["C", 0.8333, 0.8333, 0.5174], ["C", 0.6667, 1.0, 0.5174], ["C", 0.8333, 0.3333, 0.5174], ["C", 0.0, 0.6667, 0.5174], ["C", 0.0, 0.1667, 0.5174], ["Si", 0.1667, 0.5, 0.477], ["Si", 0.3333, 0.8333, 0.477], ["Si", 0.1667, 1.0, 0.477], ["Si", 0.3333, 0.3333, 0.477], ["Si", 0.5, 0.6667, 0.477], ["Si", 0.5, 0.1667, 0.477], ["Si", 0.6667, 0.5, 0.477], ["Si", 0.8333, 0.8333, 0.477], ["Si", 0.6667, 1.0, 0.477], ["Si", 0.8333, 0.3333, 0.477], ["Si", 0.0, 0.6667, 0.477], ["Si", 0.0, 0.1667, 0.477], ["C", 0.1667, 0.6667, 0.4635], ["C", 0.3333, 0.0, 0.4635], ["C", 0.1667, 0.1667, 0.4635], ["C", 0.3333, 0.5, 0.4635], ["C", 0.5, 0.8333, 0.4635], ["C", 0.5, 0.3333, 0.4635], ["C", 0.6667, 0.6667, 0.4635], ["C", 0.8333, 0.0, 0.4635], ["C", 0.6667, 0.1667, 0.4635], ["C", 0.8333, 0.5, 0.4635], ["C", 0.0, 0.8333, 0.4635], ["C", 0.0, 0.3333, 0.4635], ["Si", 0.1667, 0.6667, 0.4233], ["Si", 0.3333, 0.0, 0.4233], ["Si", 0.1667, 0.1667, 0.4233], ["Si", 0.3333, 0.5, 0.4233], ["Si", 0.5, 0.8333, 0.4233], ["Si", 0.5, 0.3333, 0.4233], ["Si", 0.6667, 0.6667, 0.4233], ["Si", 0.8333, 0.0, 0.4233], ["Si", 0.6667, 0.1667, 0.4233], ["Si", 0.8333, 0.5, 0.4233], ["Si", 0.0, 0.8333, 0.4233], ["Si", 0.0, 0.3333, 0.4233], ["C", 1.0, 0.5, 0.41], ["C", 0.1667, 0.8333, 0.41], ["C", 0.0, 0.0, 0.41], ["C", 0.1667, 0.3333, 0.41], ["C", 0.3333, 0.6667, 0.41], ["C", 0.3333, 0.1667, 0.41], ["C", 0.5, 0.5, 0.41], ["C", 0.6667, 0.8333, 0.41], ["C", 0.5, 1.0, 0.41], ["C", 0.6667, 0.3333, 0.41], ["C", 0.8333, 0.6667, 0.41], ["C", 0.8333, 0.1667, 0.41], ["Si", 1.0, 0.5, 0.3696], ["Si", 0.1667, 0.8333, 0.3696], ["Si", 0.0, 0.0, 0.3696], ["Si", 0.1667, 0.3333, 0.3696], ["Si", 0.3333, 0.6667, 0.3696], ["Si", 0.3333, 0.1667, 0.3696], ["Si", 0.5, 0.5, 0.3696], ["Si", 0.6667, 0.8333, 0.3696], ["Si", 0.5, 1.0, 0.3696], ["Si", 0.6667, 0.3333, 0.3696], ["Si", 0.8333, 0.6667, 0.3696], ["Si", 0.8333, 0.1667, 0.3696], ["C", 0.1667, 0.6667, 0.3562], ["C", 0.3333, 0.0, 0.3562], ["C", 0.1667, 0.1667, 0.3562], ["C", 0.3333, 0.5, 0.3562], ["C", 0.5, 0.8333, 0.3562], ["C", 0.5, 0.3333, 0.3562], ["C", 0.6667, 0.6667, 0.3562], ["C", 0.8333, 0.0, 0.3562], ["C", 0.6667, 0.1667, 0.3562], ["C", 0.8333, 0.5, 0.3562], ["C", 0.0, 0.8333, 0.3562], ["C", 0.0, 0.3333, 0.3562], ["H", 0.1667, 0.6667, 0.3333], ["H", 0.3333, 0.0, 0.3333], ["H", 0.1667, 0.1667, 0.3333], ["H", 0.3333, 0.5, 0.3333], ["H", 0.5, 0.8333, 0.3333], ["H", 0.5, 0.3333, 0.3333], ["H", 0.6667, 0.6667, 0.3333], ["H", 0.8333, 0.0, 0.3333], ["H", 0.6667, 0.1667, 0.3333], ["H", 0.8333, 0.5, 0.3333], ["H", 0.0, 0.8333, 0.3333], ["H", 0.0, 0.3333, 0.3333], ["Si", 0.0017, 0.5048, 0.9991], ["Si", 0.1669, 0.8389, 0.0009], ["Si", 0.9974, 0.0032, 0.9982], ["Si", 0.1656, 0.3349, 0.0008], ["Si", 0.3319, 0.67, 0.0003], ["Si", 0.332, 0.1712, 0.0015], ["Si", 0.4991, 0.505, 0.0002], ["Si", 0.6678, 0.8351, 0.9992], ["Si", 0.4979, 0.0043, 0.9989], ["Si", 0.6655, 0.3412, 0.9973], ["Si", 0.8346, 0.6704, 1.0], ["Si", 0.8331, 0.1686, 0.9976], ["C", 0.1661, 0.6706, 0.0136], ["C", 0.3338, 0.0037, 0.0144], ["C", 0.1637, 0.1674, 0.0138], ["C", 0.3322, 0.5037, 0.0137], ["C", 0.5007, 0.8372, 0.0122], ["C", 0.4996, 0.3374, 0.0136], ["C", 0.6671, 0.6707, 0.0139], ["C", 0.8317, 0.0025, 0.0129], ["C", 0.6665, 0.1716, 0.011], ["C", 0.8345, 0.5021, 0.0129], ["C", 0.0001, 0.8382, 0.013], ["C", 0.998, 0.3359, 0.0127], ["Si", 0.1662, 0.667, 0.0537], ["Si", 0.3337, 0.0006, 0.0539], ["Si", 0.1656, 0.1663, 0.0536], ["Si", 0.3333, 0.5006, 0.0537], ["Si", 0.5005, 0.8343, 0.0531], ["Si", 0.5005, 0.3342, 0.0534], ["Si", 0.6669, 0.6677, 0.0536], ["Si", 0.8331, 0.0004, 0.053], ["Si", 0.6668, 0.168, 0.0524], ["Si", 0.8334, 0.4998, 0.053], ["Si", 0.9998, 0.8344, 0.0533], ["Si", 0.9989, 0.3335, 0.0531], ["C", 0.1667, 0.5, 0.067], ["C", 0.3333, 0.8333, 0.067], ["C", 0.1667, 1.0, 0.067], ["C", 0.3333, 0.3333, 0.067], ["C", 0.5, 0.6667, 0.067], ["C", 0.5, 0.1667, 0.067], ["C", 0.6667, 0.5, 0.067], ["C", 0.8333, 0.8333, 0.067], ["C", 0.6667, 1.0, 0.067], ["C", 0.8333, 0.3333, 0.067], ["C", 0.0, 0.6667, 0.067], ["C", 0.0, 0.1667, 0.067], ["Si", 0.1667, 0.5, 0.1074], ["Si", 0.3333, 0.8333, 0.1074], ["Si", 0.1667, 1.0, 0.1074], ["Si", 0.3333, 0.3333, 0.1074], ["Si", 0.5, 0.6667, 0.1074], ["Si", 0.5, 0.1667, 0.1074], ["Si", 0.6667, 0.5, 0.1074], ["Si", 0.8333, 0.8333, 0.1074], ["Si", 0.6667, 1.0, 0.1074], ["Si", 0.8333, 0.3333, 0.1074], ["Si", 0.0, 0.6667, 0.1074], ["Si", 0.0, 0.1667, 0.1074], ["C", 0.1667, 0.6667, 0.1208], ["C", 0.3333, 0.0, 0.1208], ["C", 0.1667, 0.1667, 0.1208], ["C", 0.3333, 0.5, 0.1208], ["C", 0.5, 0.8333, 0.1208], ["C", 0.5, 0.3333, 0.1208], ["C", 0.6667, 0.6667, 0.1208], ["C", 0.8333, 0.0, 0.1208], ["C", 0.6667, 0.1667, 0.1208], ["C", 0.8333, 0.5, 0.1208], ["C", 0.0, 0.8333, 0.1208], ["C", 0.0, 0.3333, 0.1208], ["Si", 0.1667, 0.6667, 0.1611], ["Si", 0.3333, 0.0, 0.1611], ["Si", 0.1667, 0.1667, 0.1611], ["Si", 0.3333, 0.5, 0.1611], ["Si", 0.5, 0.8333, 0.1611], ["Si", 0.5, 0.3333, 0.1611], ["Si", 0.6667, 0.6667, 0.1611], ["Si", 0.8333, 0.0, 0.1611], ["Si", 0.6667, 0.1667, 0.1611], ["Si", 0.8333, 0.5, 0.1611], ["Si", 0.0, 0.8333, 0.1611], ["Si", 0.0, 0.3333, 0.1611], ["C", 1.0, 0.5, 0.1744], ["C", 0.1667, 0.8333, 0.1744], ["C", 0.0, 0.0, 0.1744], ["C", 0.1667, 0.3333, 0.1744], ["C", 0.3333, 0.6667, 0.1744], ["C", 0.3333, 0.1667, 0.1744], ["C", 0.5, 0.5, 0.1744], ["C", 0.6667, 0.8333, 0.1744], ["C", 0.5, 1.0, 0.1744], ["C", 0.6667, 0.3333, 0.1744], ["C", 0.8333, 0.6667, 0.1744], ["C", 0.8333, 0.1667, 0.1744], ["Si", 1.0, 0.5, 0.2148], ["Si", 0.1667, 0.8333, 0.2148], ["Si", 0.0, 0.0, 0.2148], ["Si", 0.1667, 0.3333, 0.2148], ["Si", 0.3333, 0.6667, 0.2148], ["Si", 0.3333, 0.1667, 0.2148], ["Si", 0.5, 0.5, 0.2148], ["Si", 0.6667, 0.8333, 0.2148], ["Si", 0.5, 1.0, 0.2148], ["Si", 0.6667, 0.3333, 0.2148], ["Si", 0.8333, 0.6667, 0.2148], ["Si", 0.8333, 0.1667, 0.2148], ["C", 0.1667, 0.6667, 0.2282], ["C", 0.3333, 0.0, 0.2282], ["C", 0.1667, 0.1667, 0.2282], ["C", 0.3333, 0.5, 0.2282], ["C", 0.5, 0.8333, 0.2282], ["C", 0.5, 0.3333, 0.2282], ["C", 0.6667, 0.6667, 0.2282], ["C", 0.8333, 0.0, 0.2282], ["C", 0.6667, 0.1667, 0.2282], ["C", 0.8333, 0.5, 0.2282], ["C", 0.0, 0.8333, 0.2282], ["C", 0.0, 0.3333, 0.2282], ["H", 0.1667, 0.6667, 0.251], ["H", 0.3333, 0.0, 0.251], ["H", 0.1667, 0.1667, 0.251], ["H", 0.3333, 0.5, 0.251], ["H", 0.5, 0.8333, 0.251], ["H", 0.5, 0.3333, 0.251], ["H", 0.6667, 0.6667, 0.251], ["H", 0.8333, 0.0, 0.251], ["H", 0.6667, 0.1667, 0.251], ["H", 0.8333, 0.5, 0.251], ["H", 0.0, 0.8333, 0.251], ["H", 0.0, 0.3333, 0.251], ["Ge", 0.1099, 0.6988, 0.8855], ["O", 0.6408, 0.1723, 0.7196], ["O", 0.3504, 0.3751, 0.9114], ["O", 0.0386, 0.1834, 0.9157], ["O", 0.4201, 0.0327, 0.7594], ["Ge", 0.2847, 0.4217, 0.8389], ["O", 0.329, 0.3026, 0.8233], ["Ge", 0.5045, 0.351, 0.8096], ["O", 0.1623, 0.3156, 0.6193], ["O", 0.0792, 0.1495, 0.7729], ["Ge", 0.7172, 0.4515, 0.6501], ["Al", 0.3089, 0.7725, 0.6989], ["O", 0.8834, 0.5142, 0.6673], ["O", 0.1988, 0.738, 0.9179], ["O", 0.3878, 0.9308, 0.6731], ["O", 0.6765, 0.8466, 0.9636], ["Al", 0.4436, 0.6522, 0.7319], ["O", 0.3374, 0.6955, 0.6202], ["O", 0.2758, 0.5407, 0.8135], ["O", 0.6077, 0.6668, 0.7542], ["O", 0.1274, 0.0486, 0.7227], ["O", 0.4816, 0.7231, 0.911], ["O", 0.909, 0.5652, 0.8342], ["O", 0.7171, 0.7812, 0.8625], ["O", 0.3941, 0.852, 0.809], ["O", 0.8188, 0.6353, 0.7815], ["O", 0.3134, 0.1651, 0.6194], ["Ge", 0.1553, 0.159, 0.6337], ["Ge", 0.6121, 0.6002, 0.8552], ["Al", 0.9938, 0.0919, 0.7371], ["O", 0.4035, 0.7462, 0.7625], ["O", 0.0762, 0.4004, 0.6711], ["O", 0.4784, 0.0054, 0.9638], ["Al", 0.6674, 0.5256, 0.9501], ["O", 0.1729, 0.9318, 0.7685], ["O", 0.9961, 0.8684, 0.8141], ["Al", 0.2685, 0.0106, 0.7338], ["O", 0.6514, 0.5633, 0.6659], ["O", 0.6608, 0.4859, 0.8717], ["Ge", 0.735, 0.949, 0.8727], ["O", 0.8378, 0.1607, 0.963], ["Al", 0.5289, 0.1248, 0.6865], ["O", 0.1943, 0.6939, 0.6662], ["Ge", 0.748, 0.7557, 0.7786], ["O", 0.2455, 0.8312, 0.7281], ["Al", 0.7726, 0.3682, 0.7281], ["O", 0.3279, 0.6737, 0.9654], ["O", 0.6191, 0.9909, 0.8554], ["Ge", 0.0426, 0.5263, 0.6546], ["Ge", 0.0565, 0.9848, 0.7837], ["O", 0.6624, 0.3665, 0.9631], ["Ge", 0.8083, 0.461, 0.8648], ["O", 0.9091, 0.0698, 0.8607], ["Ge", 0.9588, 0.6877, 0.8069], ["O", 0.4252, 0.5479, 0.8634], ["O", 0.4557, 0.4973, 0.72], ["Ge", 0.2278, 0.187, 0.6955], ["O", 0.6685, 0.4539, 0.7209], ["O", 0.6971, 0.8527, 0.6638], ["O", 0.66, 0.8093, 0.8039], ["O", 0.6608, 0.0264, 0.7751], ["Al", 0.8922, 0.0637, 0.9415], ["O", 0.7345, 0.3186, 0.7647], ["O", 0.0156, 0.5074, 0.6185], ["O", 0.1654, 0.3322, 0.9669], ["Ge", 0.3231, 0.8369, 0.6388], ["Al", 0.3753, 0.5419, 0.9019], ["O", 0.1145, 0.2683, 0.7181], ["Al", 0.665, 0.6926, 0.6382], ["O", 0.3211, 0.0497, 0.9159], ["O", 0.0048, 0.0117, 0.6171], ["O", 0.672, 0.6285, 0.9198], ["O", 0.1782, 0.8513, 0.9658], ["O", 0.1987, 0.4901, 0.9186], ["Ge", 0.6373, 0.7647, 0.9297], ["O", 0.3249, 0.1608, 0.9665], ["O", 0.5165, 0.5448, 0.6192], ["Ge", 0.2478, 0.6836, 0.8228], ["O", 0.2124, 0.6701, 0.8585], ["Al", 0.2811, 0.8342, 0.7673], ["O", 0.3721, 0.1297, 0.7054], ["O", 0.6675, 0.8385, 0.6156], ["O", 0.201, 0.1391, 0.8703], ["O", 0.1037, 0.0947, 0.668], ["Ge", 0.0996, 0.4201, 0.7083], ["Al", 0.6805, 0.9889, 0.6379], ["Ge", 0.3248, 0.0105, 0.951], ["O", 0.9549, 0.4299, 0.7223], ["O", 0.5979, 0.5422, 0.8194], ["O", 0.1866, 0.848, 0.6197], ["O", 0.9417, 0.5465, 0.8909], ["Al", 0.5295, 0.4284, 0.6913], ["O", 0.8262, 0.0235, 0.7186], ["Al", 0.202, 0.3278, 0.9323], ["O", 0.6614, 0.0648, 0.6722], ["Ge", 0.1771, 0.606, 0.943], ["O", 0.352, 0.337, 0.6767], ["O", 0.1072, 0.8529, 0.8747], ["Ge", 0.6083, 0.1406, 0.7581], ["Ge", 0.6861, 0.9419, 0.695], ["O", 0.5079, 0.8125, 0.709], ["O", 0.0198, 0.5186, 0.9637], ["O", 0.7631, 0.9438, 0.9123], ["Ge", 0.2635, 0.0242, 0.881], ["O", 0.5046, 0.9808, 0.6206], ["O", 0.5923, 0.305, 0.6732], ["Ge", 0.0686, 0.18, 0.8783], ["O", 0.678, 0.3474, 0.6194], ["O", 0.745, 0.2797, 0.8657], ["Al", 0.5839, 0.1407, 0.8504], ["O", 0.5108, 0.5163, 0.9659], ["O", 0.2624, 0.5916, 0.715], ["Al", 0.5667, 0.4831, 0.7468], ["O", 0.4864, 0.3573, 0.7731], ["O", 0.9878, 0.0076, 0.9635], ["O", 0.4034, 0.0508, 0.86], ["O", 0.1297, 0.6968, 0.7957], ["O", 0.8116, 0.1399, 0.6192], ["O", 0.1337, 0.3496, 0.861], ["O", 0.5717, 0.2411, 0.8197], ["Ge", 0.5398, 0.8565, 0.7887], ["O", 0.8943, 0.8995, 0.7611], ["O", 0.8256, 0.6646, 0.9659], ["O", 0.806, 0.6641, 0.6204]]}, "structure_after_r2scan": {"lattice_angstrom": [[9.228, 5.328, 0.0], [-9.228, 5.328, 0.0], [0.0, 0.0, 46.896]], "sites_fractional": [["Si", 0.0023, 0.4984, 0.5838], ["Si", 0.1675, 0.8331, 0.5848], ["Si", 0.9983, 0.9989, 0.5825], ["Si", 0.1659, 0.3287, 0.5847], ["Si", 0.3341, 0.6674, 0.5846], ["Si", 0.3317, 0.1662, 0.5844], ["Si", 0.5017, 0.5059, 0.586], ["Si", 0.6675, 0.8316, 0.5832], ["Si", 0.499, 0.9972, 0.5838], ["Si", 0.6677, 0.3337, 0.5838], ["Si", 0.8304, 0.6657, 0.5858], ["Si", 0.8311, 0.1635, 0.5845], ["C", 0.1673, 0.6669, 0.5711], ["C", 0.334, 0.9999, 0.5716], ["C", 0.167, 0.1656, 0.5698], ["C", 0.3315, 0.4992, 0.5722], ["C", 0.5002, 0.8323, 0.5706], ["C", 0.4999, 0.3351, 0.5723], ["C", 0.6675, 0.6669, 0.5704], ["C", 0.8321, 0.9989, 0.5701], ["C", 0.6647, 0.1652, 0.5711], ["C", 0.8352, 0.5007, 0.5717], ["C", 0.9998, 0.8307, 0.5719], ["C", 0.9993, 0.3304, 0.5716], ["Si", 0.1667, 0.6667, 0.5307], ["Si", 0.3336, 0.0001, 0.5308], ["Si", 0.1669, 0.1668, 0.5303], ["Si", 0.333, 0.4998, 0.5312], ["Si", 0.5, 0.8329, 0.5305], ["Si", 0.4997, 0.3339, 0.5313], ["Si", 0.6669, 0.6667, 0.5306], ["Si", 0.8329, 0.9998, 0.5303], ["Si", 0.666, 0.166, 0.5307], ["Si", 0.8337, 0.5006, 0.531], ["Si", 0.9998, 0.8322, 0.531], ["Si", 0.9998, 0.3323, 0.5309], ["C", 0.1667, 0.5, 0.5174], ["C", 0.3333, 0.8333, 0.5174], ["C", 0.1667, 1.0, 0.5174], ["C", 0.3333, 0.3333, 0.5174], ["C", 0.5, 0.6667, 0.5174], ["C", 0.5, 0.1667, 0.5174], ["C", 0.6667, 0.5, 0.5174], ["C", 0.8333, 0.8333, 0.5174], ["C", 0.6667, 1.0, 0.5174], ["C", 0.8333, 0.3333, 0.5174], ["C", 0.0, 0.6667, 0.5174], ["C", 0.0, 0.1667, 0.5174], ["Si", 0.1667, 0.5, 0.477], ["Si", 0.3333, 0.8333, 0.477], ["Si", 0.1667, 1.0, 0.477], ["Si", 0.3333, 0.3333, 0.477], ["Si", 0.5, 0.6667, 0.477], ["Si", 0.5, 0.1667, 0.477], ["Si", 0.6667, 0.5, 0.477], ["Si", 0.8333, 0.8333, 0.477], ["Si", 0.6667, 1.0, 0.477], ["Si", 0.8333, 0.3333, 0.477], ["Si", 0.0, 0.6667, 0.477], ["Si", 0.0, 0.1667, 0.477], ["C", 0.1667, 0.6667, 0.4635], ["C", 0.3333, 0.0, 0.4635], ["C", 0.1667, 0.1667, 0.4635], ["C", 0.3333, 0.5, 0.4635], ["C", 0.5, 0.8333, 0.4635], ["C", 0.5, 0.3333, 0.4635], ["C", 0.6667, 0.6667, 0.4635], ["C", 0.8333, 0.0, 0.4635], ["C", 0.6667, 0.1667, 0.4635], ["C", 0.8333, 0.5, 0.4635], ["C", 0.0, 0.8333, 0.4635], ["C", 0.0, 0.3333, 0.4635], ["Si", 0.1667, 0.6667, 0.4233], ["Si", 0.3333, 0.0, 0.4233], ["Si", 0.1667, 0.1667, 0.4233], ["Si", 0.3333, 0.5, 0.4233], ["Si", 0.5, 0.8333, 0.4233], ["Si", 0.5, 0.3333, 0.4233], ["Si", 0.6667, 0.6667, 0.4233], ["Si", 0.8333, 0.0, 0.4233], ["Si", 0.6667, 0.1667, 0.4233], ["Si", 0.8333, 0.5, 0.4233], ["Si", 0.0, 0.8333, 0.4233], ["Si", 0.0, 0.3333, 0.4233], ["C", 1.0, 0.5, 0.41], ["C", 0.1667, 0.8333, 0.41], ["C", 0.0, 0.0, 0.41], ["C", 0.1667, 0.3333, 0.41], ["C", 0.3333, 0.6667, 0.41], ["C", 0.3333, 0.1667, 0.41], ["C", 0.5, 0.5, 0.41], ["C", 0.6667, 0.8333, 0.41], ["C", 0.5, 1.0, 0.41], ["C", 0.6667, 0.3333, 0.41], ["C", 0.8333, 0.6667, 0.41], ["C", 0.8333, 0.1667, 0.41], ["Si", 1.0, 0.5, 0.3696], ["Si", 0.1667, 0.8333, 0.3696], ["Si", 0.0, 0.0, 0.3696], ["Si", 0.1667, 0.3333, 0.3696], ["Si", 0.3333, 0.6667, 0.3696], ["Si", 0.3333, 0.1667, 0.3696], ["Si", 0.5, 0.5, 0.3696], ["Si", 0.6667, 0.8333, 0.3696], ["Si", 0.5, 1.0, 0.3696], ["Si", 0.6667, 0.3333, 0.3696], ["Si", 0.8333, 0.6667, 0.3696], ["Si", 0.8333, 0.1667, 0.3696], ["C", 0.1667, 0.6667, 0.3562], ["C", 0.3333, 0.0, 0.3562], ["C", 0.1667, 0.1667, 0.3562], ["C", 0.3333, 0.5, 0.3562], ["C", 0.5, 0.8333, 0.3562], ["C", 0.5, 0.3333, 0.3562], ["C", 0.6667, 0.6667, 0.3562], ["C", 0.8333, 0.0, 0.3562], ["C", 0.6667, 0.1667, 0.3562], ["C", 0.8333, 0.5, 0.3562], ["C", 0.0, 0.8333, 0.3562], ["C", 0.0, 0.3333, 0.3562], ["H", 0.1667, 0.6667, 0.3333], ["H", 0.3333, 0.0, 0.3333], ["H", 0.1667, 0.1667, 0.3333], ["H", 0.3333, 0.5, 0.3333], ["H", 0.5, 0.8333, 0.3333], ["H", 0.5, 0.3333, 0.3333], ["H", 0.6667, 0.6667, 0.3333], ["H", 0.8333, 0.0, 0.3333], ["H", 0.6667, 0.1667, 0.3333], ["H", 0.8333, 0.5, 0.3333], ["H", 0.0, 0.8333, 0.3333], ["H", 0.0, 0.3333, 0.3333], ["Si", 0.0015, 0.5003, 0.9998], ["Si", 0.1666, 0.8349, 0.0011], ["Si", 0.9982, 0.9999, 0.999], ["Si", 0.1659, 0.3321, 0.0016], ["Si", 0.3316, 0.666, 0.0008], ["Si", 0.3315, 0.1676, 0.0011], ["Si", 0.5011, 0.5046, 0.0002], ["Si", 0.6688, 0.8329, 0.0002], ["Si", 0.4987, 0.0018, 0.9995], ["Si", 0.6663, 0.3365, 0.9982], ["Si", 0.8357, 0.6675, 0.0002], ["Si", 0.8326, 0.1646, 0.998], ["C", 0.1663, 0.6676, 0.0137], ["C", 0.3339, 0.0012, 0.0142], ["C", 0.1647, 0.165, 0.0138], ["C", 0.3336, 0.5011, 0.0137], ["C", 0.501, 0.8343, 0.0121], ["C", 0.4993, 0.3353, 0.0129], ["C", 0.6682, 0.6686, 0.0139], ["C", 0.8323, 0.9997, 0.0132], ["C", 0.667, 0.1685, 0.0115], ["C", 0.8347, 0.4994, 0.0131], ["C", 0.0004, 0.835, 0.0131], ["C", 0.9978, 0.3321, 0.013], ["Si", 0.1662, 0.6665, 0.0538], ["Si", 0.3336, 0.0003, 0.054], ["Si", 0.1659, 0.1658, 0.0538], ["Si", 0.3337, 0.5001, 0.0538], ["Si", 0.5005, 0.8336, 0.0533], ["Si", 0.5, 0.3338, 0.0533], ["Si", 0.667, 0.6672, 0.0538], ["Si", 0.8331, 0.9998, 0.0534], ["Si", 0.667, 0.1674, 0.0527], ["Si", 0.8336, 0.4994, 0.0533], ["Si", 0.9999, 0.8337, 0.0535], ["Si", 0.9987, 0.3327, 0.0533], ["C", 0.1667, 0.5, 0.067], ["C", 0.3333, 0.8333, 0.067], ["C", 0.1667, 1.0, 0.067], ["C", 0.3333, 0.3333, 0.067], ["C", 0.5, 0.6667, 0.067], ["C", 0.5, 0.1667, 0.067], ["C", 0.6667, 0.5, 0.067], ["C", 0.8333, 0.8333, 0.067], ["C", 0.6667, 1.0, 0.067], ["C", 0.8333, 0.3333, 0.067], ["C", 0.0, 0.6667, 0.067], ["C", 0.0, 0.1667, 0.067], ["Si", 0.1667, 0.5, 0.1074], ["Si", 0.3333, 0.8333, 0.1074], ["Si", 0.1667, 1.0, 0.1074], ["Si", 0.3333, 0.3333, 0.1074], ["Si", 0.5, 0.6667, 0.1074], ["Si", 0.5, 0.1667, 0.1074], ["Si", 0.6667, 0.5, 0.1074], ["Si", 0.8333, 0.8333, 0.1074], ["Si", 0.6667, 1.0, 0.1074], ["Si", 0.8333, 0.3333, 0.1074], ["Si", 0.0, 0.6667, 0.1074], ["Si", 0.0, 0.1667, 0.1074], ["C", 0.1667, 0.6667, 0.1208], ["C", 0.3333, 0.0, 0.1208], ["C", 0.1667, 0.1667, 0.1208], ["C", 0.3333, 0.5, 0.1208], ["C", 0.5, 0.8333, 0.1208], ["C", 0.5, 0.3333, 0.1208], ["C", 0.6667, 0.6667, 0.1208], ["C", 0.8333, 0.0, 0.1208], ["C", 0.6667, 0.1667, 0.1208], ["C", 0.8333, 0.5, 0.1208], ["C", 0.0, 0.8333, 0.1208], ["C", 0.0, 0.3333, 0.1208], ["Si", 0.1667, 0.6667, 0.1611], ["Si", 0.3333, 0.0, 0.1611], ["Si", 0.1667, 0.1667, 0.1611], ["Si", 0.3333, 0.5, 0.1611], ["Si", 0.5, 0.8333, 0.1611], ["Si", 0.5, 0.3333, 0.1611], ["Si", 0.6667, 0.6667, 0.1611], ["Si", 0.8333, 0.0, 0.1611], ["Si", 0.6667, 0.1667, 0.1611], ["Si", 0.8333, 0.5, 0.1611], ["Si", 0.0, 0.8333, 0.1611], ["Si", 0.0, 0.3333, 0.1611], ["C", 1.0, 0.5, 0.1744], ["C", 0.1667, 0.8333, 0.1744], ["C", 0.0, 0.0, 0.1744], ["C", 0.1667, 0.3333, 0.1744], ["C", 0.3333, 0.6667, 0.1744], ["C", 0.3333, 0.1667, 0.1744], ["C", 0.5, 0.5, 0.1744], ["C", 0.6667, 0.8333, 0.1744], ["C", 0.5, 1.0, 0.1744], ["C", 0.6667, 0.3333, 0.1744], ["C", 0.8333, 0.6667, 0.1744], ["C", 0.8333, 0.1667, 0.1744], ["Si", 1.0, 0.5, 0.2148], ["Si", 0.1667, 0.8333, 0.2148], ["Si", 0.0, 0.0, 0.2148], ["Si", 0.1667, 0.3333, 0.2148], ["Si", 0.3333, 0.6667, 0.2148], ["Si", 0.3333, 0.1667, 0.2148], ["Si", 0.5, 0.5, 0.2148], ["Si", 0.6667, 0.8333, 0.2148], ["Si", 0.5, 1.0, 0.2148], ["Si", 0.6667, 0.3333, 0.2148], ["Si", 0.8333, 0.6667, 0.2148], ["Si", 0.8333, 0.1667, 0.2148], ["C", 0.1667, 0.6667, 0.2282], ["C", 0.3333, 0.0, 0.2282], ["C", 0.1667, 0.1667, 0.2282], ["C", 0.3333, 0.5, 0.2282], ["C", 0.5, 0.8333, 0.2282], ["C", 0.5, 0.3333, 0.2282], ["C", 0.6667, 0.6667, 0.2282], ["C", 0.8333, 0.0, 0.2282], ["C", 0.6667, 0.1667, 0.2282], ["C", 0.8333, 0.5, 0.2282], ["C", 0.0, 0.8333, 0.2282], ["C", 0.0, 0.3333, 0.2282], ["H", 0.1667, 0.6667, 0.251], ["H", 0.3333, 0.0, 0.251], ["H", 0.1667, 0.1667, 0.251], ["H", 0.3333, 0.5, 0.251], ["H", 0.5, 0.8333, 0.251], ["H", 0.5, 0.3333, 0.251], ["H", 0.6667, 0.6667, 0.251], ["H", 0.8333, 0.0, 0.251], ["H", 0.6667, 0.1667, 0.251], ["H", 0.8333, 0.5, 0.251], ["H", 0.0, 0.8333, 0.251], ["H", 0.0, 0.3333, 0.251], ["Ge", 0.1061, 0.661, 0.8866], ["O", 0.6257, 0.1167, 0.7196], ["O", 0.323, 0.3272, 0.9134], ["O", 0.0119, 0.146, 0.9166], ["O", 0.4046, 0.9821, 0.7601], ["Ge", 0.2772, 0.3746, 0.841], ["O", 0.3232, 0.2581, 0.8247], ["Ge", 0.4999, 0.3091, 0.8112], ["O", 0.1628, 0.3086, 0.6199], ["O", 0.0763, 0.1018, 0.7722], ["Ge", 0.7072, 0.3976, 0.6517], ["Al", 0.3001, 0.7243, 0.6982], ["O", 0.8733, 0.4595, 0.6686], ["O", 0.1947, 0.7085, 0.9188], ["O", 0.3799, 0.891, 0.6735], ["O", 0.6844, 0.8429, 0.9633], ["Al", 0.4324, 0.6048, 0.731], ["O", 0.3369, 0.6823, 0.62], ["O", 0.2726, 0.4968, 0.8156], ["O", 0.602, 0.6197, 0.7538], ["O", 0.1107, 0.9951, 0.7216], ["O", 0.4643, 0.6779, 0.9132], ["O", 0.9055, 0.5241, 0.836], ["O", 0.7018, 0.7406, 0.8621], ["O", 0.3855, 0.803, 0.8091], ["O", 0.8135, 0.5926, 0.7834], ["O", 0.3121, 0.1569, 0.6195], ["Ge", 0.1543, 0.149, 0.6337], ["Ge", 0.6056, 0.5564, 0.8586], ["Al", 0.9808, 0.041, 0.7368], ["O", 0.3918, 0.6945, 0.7623], ["O", 0.0684, 0.3592, 0.6707], ["O", 0.4805, 0.0019, 0.9643], ["Al", 0.6747, 0.5139, 0.9504], ["O", 0.1543, 0.8743, 0.7675], ["O", 0.9962, 0.8281, 0.8152], ["Al", 0.2499, 0.9553, 0.7333], ["O", 0.6403, 0.5076, 0.6648], ["O", 0.6597, 0.446, 0.875], ["Ge", 0.7183, 0.9058, 0.8743], ["O", 0.831, 0.1471, 0.9634], ["Al", 0.5144, 0.0733, 0.6875], ["O", 0.1844, 0.6567, 0.6661], ["Ge", 0.7375, 0.7066, 0.7791], ["O", 0.2361, 0.7808, 0.7278], ["Al", 0.7588, 0.3131, 0.728], ["O", 0.3277, 0.6625, 0.9656], ["O", 0.6003, 0.9457, 0.857], ["Ge", 0.0371, 0.4878, 0.6542], ["Ge", 0.0478, 0.9368, 0.7839], ["O", 0.6631, 0.3559, 0.9637], ["Ge", 0.804, 0.4178, 0.8667], ["O", 0.8908, 0.0281, 0.8615], ["Ge", 0.954, 0.6457, 0.8088], ["O", 0.4161, 0.4979, 0.866], ["O", 0.4468, 0.4508, 0.7201], ["Ge", 0.2157, 0.1394, 0.6955], ["O", 0.6535, 0.3985, 0.7209], ["O", 0.7012, 0.7714, 0.6711], ["O", 0.6461, 0.7561, 0.8041], ["O", 0.6468, 0.9729, 0.775], ["Al", 0.8596, 0.0233, 0.9443], ["O", 0.7197, 0.2638, 0.7645], ["O", 0.0135, 0.497, 0.6186], ["O", 0.1673, 0.3331, 0.9675], ["Ge", 0.3126, 0.8126, 0.6386], ["Al", 0.3582, 0.4971, 0.9041], ["O", 0.1039, 0.2202, 0.7181], ["Al", 0.6681, 0.6641, 0.6398], ["O", 0.3293, 0.0211, 0.9152], ["O", 0.0016, 0.0076, 0.617], ["O", 0.6713, 0.6058, 0.919], ["O", 0.1777, 0.8455, 0.9658], ["O", 0.183, 0.4561, 0.919], ["Ge", 0.6186, 0.7249, 0.9328], ["O", 0.3215, 0.1524, 0.9659], ["O", 0.5152, 0.5362, 0.6197], ["Ge", 0.2411, 0.6377, 0.8241], ["O", 0.2107, 0.6318, 0.8599], ["Al", 0.2695, 0.7836, 0.7672], ["O", 0.3588, 0.0815, 0.7063], ["O", 0.6679, 0.8358, 0.619], ["O", 0.1784, 0.0929, 0.8723], ["O", 0.0964, 0.0654, 0.6669], ["Ge", 0.0877, 0.371, 0.7079], ["Al", 0.67, 0.9919, 0.6342], ["Ge", 0.3257, 0.002, 0.9515], ["O", 0.9415, 0.3734, 0.7231], ["O", 0.5939, 0.4962, 0.8228], ["O", 0.1835, 0.837, 0.6204], ["O", 0.9405, 0.5043, 0.892], ["Al", 0.5204, 0.3829, 0.6912], ["O", 0.8131, 0.9761, 0.719], ["Al", 0.1736, 0.2855, 0.9339], ["O", 0.654, 0.0085, 0.6715], ["Ge", 0.1746, 0.5777, 0.9441], ["O", 0.3433, 0.2909, 0.6774], ["O", 0.1016, 0.8127, 0.875], ["Ge", 0.5931, 0.086, 0.7582], ["Ge", 0.6803, 0.8844, 0.6937], ["O", 0.4953, 0.7645, 0.7082], ["O", 0.0169, 0.5073, 0.9643], ["O", 0.7409, 0.9046, 0.913], ["Ge", 0.2535, 0.9873, 0.8817], ["O", 0.4977, 0.9752, 0.6205], ["O", 0.5815, 0.2492, 0.6733], ["Ge", 0.0481, 0.1374, 0.88], ["O", 0.6722, 0.3245, 0.6185], ["O", 0.7355, 0.236, 0.8665], ["Al", 0.5726, 0.0979, 0.8513], ["O", 0.5223, 0.5253, 0.9652], ["O", 0.2503, 0.542, 0.7146], ["Al", 0.5563, 0.4349, 0.7468], ["O", 0.4822, 0.3204, 0.7748], ["O", 0.9871, 0.0017, 0.9643], ["O", 0.3903, 0.0212, 0.8589], ["O", 0.1218, 0.6493, 0.7968], ["O", 0.8101, 0.1448, 0.619], ["O", 0.1209, 0.3054, 0.8613], ["O", 0.5672, 0.1979, 0.82], ["Ge", 0.5269, 0.8032, 0.7887], ["O", 0.8827, 0.8548, 0.7624], ["O", 0.8267, 0.6588, 0.9661], ["O", 0.8116, 0.6609, 0.6203]]}, "definitions": "The barrier for holes is the channel's valence edge less the insulator's, and that for electrons is the insulator's conduction edge less the channel's. By our own rule, the glass's valence edge passes over one filled level for every 20 anions, which in oxides usually puts it 0.2 to 0.7 eV under the highest, and with nitrogen can put it further. Its conduction edge passes over up to as many empty levels that are spread over fewer than ten atoms.", "run_times": ["r²SCAN and HSE06 on the channel's crystal (8 atoms): 8 s on 16 vCPUs (Intel Xeon).", "melt, quench and vibrations of the glass with PET-MAD, 6 runs (112 atoms): 2,410 to 2,509 s each on 4 vCPUs (AMD EPYC).", "r²SCAN relaxation of the glass in the DFT code, 6 runs (112 atoms): 117 to 485 s each on 16 vCPUs (AMD EPYC, Intel Xeon).", "levels of the glass in the DFT code, once with HSE06 and twice with dielectric-dependent PBE0, 6 runs (112 atoms): 287 to 1,444 s each on 16 vCPUs (AMD EPYC, Intel Xeon).", "melt and quench of the insulator on the channel with PET-MAD, 10 runs (292 atoms): 1,281 to 2,148 s each on 16 vCPUs (AMD EPYC, Intel Xeon).", "r²SCAN relaxation of the stack in the DFT code, 10 runs (388 atoms): 254 to 782 s each on 16 vCPUs (Intel Xeon)."]}